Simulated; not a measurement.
{"property": "how strain changes a hop's barrier", "host": "β-Si3N4", "formula": "Si3N4", "defect": "an interstitial Hf", "symbol": "Hf_i", "method": "Plane-wave PAW DFT, in a supercell of 168 sites with one k-point away from Γ, Gaussian smearing of 0.01 eV and no symmetry, at 0 K and without vibrations, dispersion or spin–orbit coupling. The starts are the lowest form and the highest saddle of the lowest path for long-range travel that a search with elastic bands had found in r²SCAN, without strain and with an older build. r²SCAN relaxed the atoms to 0.005 eV/Å without strain, and to 0.01 at each strain of the series. The saddle, to twice those forces, came from a minimum-mode search that tested its curvature and order once but not its ends, and was mostly followed by relaxations across that mode and our own Newton steps along it. HSE06 and PBEsol each moved the atoms again, without strain. Each method has its own lattice and elastic constants, and its cutoff's middle is 570 eV in r²SCAN, 510 eV in HSE06 and 510 eV in PBEsol. Each relaxed cell was searched for lower electronic states, with an open shell's net spin held. A strained one starts from the unstrained structure and magnetic order, so another form may come lower under strain. Dipoles come from the stress less the perfect supercell's, averaged over the defect's own symmetry. Charged formation energies have Kumagai and Oba's correction, with r²SCAN's static permittivity and its slope in the strain. Their dipoles take the band edge's own slope, in place of the program's estimated offset. A barrier is a plain difference of energies.", "known_error": "This kind missed its check against measurements. The main methods missed five measured migration volumes, all small, by 93% of their mean size on average. Only one was in a host with a gap, germanium, where r²SCAN has the right sign but over twice the size. No saddle's anisotropy was checked. A migration volume can depend on the supercell's size, mostly in oxides and Ge. In r²SCAN a larger supercell changed 13 of 77 migration volumes by over 10% and 0.5 Å³, with a median of 19% among those. Ten of them were among the 32 in oxides, and two among the five in Ge.", "definitions": "Strain and stress are positive in tension. The conventional cell's a lies along x and its b in the plane of x and y, and tensors are listed as xx, yy, zz, yz, xz and xy. The elastic dipole is minus the formation energy's slope in the strain, with the atoms' chemical potentials fixed. The relaxation volume is that energy's slope in the pressure, where 1 Å³ is 6.24 meV/GPa. It's the crystal's change of volume at a fixed number of sites. An atom's listed neighbours are only its nearest, and may leave out bonds that are over about a tenth longer. A charged defect's values depend on where its electrons go, and have the Fermi level tied to the valence band's top unless they name the conduction band. Where a strain splits either edge, dipoles and slopes take its mean. The barrier is the saddle's energy over the lowest form's, which needn't lie beside it, and leaves out the defect's formation. The migration dipole is the saddle's less the mean over the lowest form's orientations, and a positive migration volume means that pressure raises the barrier. Under biaxial strain the crystal is a film on the named plane with a free face, and under uniaxial stress a bar along the named direction with free sides, both by linear elasticity. Slopes are for the printed orientation under each equivalent plane or direction. The series takes at each sign the one that lowers the energy most, as if the defect could turn, and does so for the form and the saddle separately, so it gives the easiest copy of this hop, which needn't be enough for long-range travel. The barrier's slopes hold only while a strain splits the lowest form's orientations by less than kT.", "notes": ["This charge needn't be the stable one at a given Fermi level.", "Without strain, one such path runs only along one line, or any equivalent one, and the search found none as low that spreads further.", "All the methods share a supercell and k-point that needn't have the host's symmetry. Where an unpaired electron has nearly equal orbitals to choose from, that can pick one or turn the dipole."], "host_crystal": {"space_group": "P6_3/m", "a_b_c_Å": {"r²SCAN": [7.605, 7.605, 2.906], "HSE06": [7.598, 7.598, 2.903], "PBEsol": [7.624, 7.624, 2.91]}, "volume_per_atom_Å3": {"r²SCAN": 10.4, "HSE06": 10.36, "PBEsol": 10.46}, "bulk_modulus_GPa": {"r²SCAN": 254, "HSE06": 257, "PBEsol": 241}, "elastic_constants_in_r²SCAN_GPa": {"C11": 436, "C12": 197, "C13": 113, "C33": 569, "C44": 109, "C66": 120}, "band_gap_eV": {"r²SCAN": 4.99, "HSE06": 5.78, "PBEsol": 4.18}, "gap_under_pressure_meV_per_GPa": {"r²SCAN": 14.4, "HSE06": 13.8, "PBEsol": 13.3}}, "lowest_form": {"charge": 2, "net_spin_μB": 2, "structure_in_r²SCAN": {"point_group_within_0.04_Å": "-3", "in_words": "One Hf lies between the sites, with 6 N at 2.42 Å and 6 Si at 2.84 to 2.85 Å. The largest moments, in μB, are 1.23 on Hf.", "nearest_atoms_Å": ["Hf 0.00 0.00 0.00", "N -1.32 -1.89 0.72", "N 0.98 -2.09 -0.72", "N -2.30 0.20 -0.72", "N 2.30 -0.20 0.72", "N 1.32 1.89 -0.72", "N -0.98 2.09 0.72", "Si -2.25 -1.57 -0.76", "Si -2.48 1.16 0.76", "Si 2.48 -1.16 -0.76", "Si -0.24 2.73 -0.76", "Si 2.25 1.57 0.76", "Si 0.24 -2.73 0.76"]}, "Bader_charges_and_volumes_in_r²SCAN": "Hf +1.64 e and 14.9 Å³; the perfect host's N -2.41 e and 15.9 Å³; the perfect host's Si +3.22 e and 3.1 Å³", "elastic_dipole_eV": {"r²SCAN": [8.7, 8.7, 6.2, 0.0, 0.0, 0.0], "HSE06": [8.7, 8.7, 5.7, 0.0, 0.0, 0.0], "PBEsol": [7.0, 7.0, 6.5, 0.0, 0.0, 0.0]}, "relaxation_volume_Å3": {"r²SCAN": 5.0, "HSE06": 4.9, "PBEsol": 4.6}, "relaxation_volume_with_the_Fermi_level_at_the_conduction_band_Å3": {"r²SCAN": 9.6, "HSE06": 9.3, "PBEsol": 8.8}}, "saddle": {"charge": 2, "net_spin_μB": 2, "structure_in_r²SCAN": {"point_group_within_0.04_Å": "m", "in_words": "One Hf lies between the sites, with 1 N at 2.23 Å, 2 N at 2.39 to 2.41 Å, 4 N at 2.60 to 2.63 Å, 2 Si at 2.71 to 2.75 Å and 5 Si at 2.92 to 3.13 Å. The largest moments, in μB, are 1.28 on Hf.", "nearest_atoms_Å": ["Hf 0.00 0.00 0.00", "N 1.22 1.87 0.00", "N 0.82 -2.24 0.00", "N -2.41 -0.01 0.00", "N 2.15 -0.36 -1.41", "N 2.15 -0.36 1.41", "N -1.11 1.93 -1.41", "N -1.11 1.93 1.41", "Si -0.40 2.68 0.00", "Si 2.38 -1.36 0.00", "Si 2.08 1.41 1.48", "Si 2.08 1.41 -1.48", "Si -2.43 -1.79 0.00", "Si -2.59 0.97 1.47", "Si -2.59 0.97 -1.47"]}, "Bader_charges_and_volumes_in_r²SCAN": "Hf +1.53 e and 16.9 Å³", "elastic_dipole_eV": {"r²SCAN": [9.8, 11.5, -0.3, 0.0, 0.0, 4.2], "HSE06": [9.5, 11.0, -0.6, 0.0, 0.0, 4.7], "PBEsol": [7.5, 9.1, 0.0, 0.0, 0.0, 4.5]}, "relaxation_volume_Å3": {"r²SCAN": 4.6, "HSE06": 4.3, "PBEsol": 3.8}, "relaxation_volume_with_the_Fermi_level_at_the_conduction_band_Å3": {"r²SCAN": 9.2, "HSE06": 8.7, "PBEsol": 8.1}}, "hop": {"largest_moves_between_its_ends": "Hf by (0.0, 0.0, -1.4) Å", "barrier_eV": {"r²SCAN": 0.65, "HSE06": 0.7, "PBEsol": 0.6}, "migration_dipole_eV": {"r²SCAN": [1.0, 2.8, -6.5, 0.0, 0.0, 4.2], "HSE06": [0.8, 2.3, -6.2, 0.0, 0.0, 4.7], "PBEsol": [0.5, 2.1, -6.5, 0.0, 0.0, 4.5]}, "migration_volume_Å3": {"r²SCAN": -0.4, "HSE06": -0.5, "PBEsol": -0.7}, "slopes_of_the_barrier": {"meV_per_%_of_biaxial_strain": {"(0 0 1)": {"r²SCAN": -64, "HSE06": -57, "PBEsol": -54}}, "meV_per_%_of_strain_under_uniaxial_stress": {"[1 0 0]": {"r²SCAN": -6, "HSE06": -6, "PBEsol": -4}, "[1 1 0]": {"r²SCAN": -77, "HSE06": -80, "PBEsol": -77}, "[0 1 0]": {"r²SCAN": 28, "HSE06": 37, "PBEsol": 35}}}, "classical_rates_with_an_assumed_prefactor_of_1e13_per_s": {"at_400_°C": {"log10_of_hops_per_s": {"r²SCAN": 8.1, "HSE06": 7.8, "PBEsol": 8.5}, "factor_at_1_GPa_of_pressure": {"r²SCAN": 1.0, "HSE06": 1.1, "PBEsol": 1.1}, "range_of_the_methods_in_decades": 0.7}, "at_1000_°C": {"log10_of_hops_per_s": {"r²SCAN": 10.4, "HSE06": 10.2, "PBEsol": 10.6}, "factor_at_1_GPa_of_pressure": {"r²SCAN": 1.0, "HSE06": 1.0, "PBEsol": 1.0}, "range_of_the_methods_in_decades": 0.4}}}, "agreement_of_the_methods": "Each of the defect's volumes and slopes has 3 methods. Of the 8 that aren't close to zero, they agree on every sign, and their range is a median 14% of the largest size.", "series_in_r²SCAN": {"hydrostatic_pressure": {"volume_change_%": [-1.5, 0.0, 1.5], "pressure_GPa": [3.93, 0.0, -3.69], "lowest_form": {"mean_distance_from_Hf_to_its_6_nearest_N_Å": [2.407, 2.416, 2.425]}, "saddle": {"mean_distance_from_Hf_to_its_3_nearest_N_Å": [2.334, 2.342, 2.349]}, "barrier_eV": [0.638, 0.649, 0.659]}, "biaxial_strain_on_(0 0 1)": {"strain_%": [-2.0, -1.0, 0.0, 1.0, 2.0], "stress_GPa": [-12.22, -6.0, 0.0, 5.76, 11.26], "volume_change_per_unit_strain": 1.6, "lowest_form": {"mean_distance_from_Hf_to_its_6_nearest_N_Å": [2.383, 2.4, 2.416, 2.433, 2.45]}, "saddle": {"mean_distance_from_Hf_to_its_3_nearest_N_Å": [2.312, 2.327, 2.342, 2.357, 2.372]}, "barrier_eV": [0.772, 0.712, 0.649, 0.584, 0.519]}, "uniaxial_stress_along_[1 0 0]_unless_another_is_named": {"strain_%": [-1.0, 0.0, 1.0], "stress_GPa": [-3.38, 0.0, 3.43], "volume_change_per_unit_strain": 0.46, "lowest_form": {"mean_distance_from_Hf_to_its_6_nearest_N_Å": [2.412, 2.416, 2.421]}, "saddle": {"direction": ["[0 1 0]", null, "[1 1 0]"], "mean_distance_from_Hf_to_its_3_nearest_N_Å": [2.335, 2.342, 2.347]}, "barrier_eV": [0.615, 0.649, 0.569]}}, "run_times": ["r²SCAN relaxation and search for lower states of the perfect supercell, in the DFT code (168 atoms): 95 s on 8 vCPUs (AMD EPYC).", "r²SCAN relaxation and search for lower states, in the DFT code (169 atoms): 269 s on 8 vCPUs (AMD EPYC).", "r²SCAN relaxations and searches for lower states under strain of the perfect supercell, in the DFT code, 5 runs (168 atoms): 158 to 314 s each on 8 vCPUs (AMD EPYC).", "r²SCAN relaxations and searches for lower states under strain, in the DFT code (169 atoms): 1,509 s on 8 vCPUs (AMD EPYC).", "r²SCAN saddle search and search for lower states, in the DFT code (169 atoms): 1,650 s on 8 vCPUs (AMD EPYC).", "r²SCAN saddle searches and searches for lower states under strain, in the DFT code (169 atoms): 1,705 s on 8 vCPUs (AMD EPYC).", "HSE06 relaxation and search for lower states of the perfect supercell, in the DFT code (168 atoms): 25 s on one H200.", "HSE06 relaxation and search for lower states, in the DFT code (169 atoms): 38 s on one H200.", "HSE06 saddle search and search for lower states, in the DFT code (169 atoms): 43 s on one H200.", "PBEsol relaxation and search for lower states of the perfect supercell, in the DFT code (168 atoms): 61 s on 8 vCPUs (AMD EPYC).", "PBEsol relaxation and search for lower states, in the DFT code (169 atoms): 123 s on 8 vCPUs (Intel Xeon).", "PBEsol saddle search and search for lower states, in the DFT code (169 atoms): 125 s on 8 vCPUs (AMD EPYC)."]}